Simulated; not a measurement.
{"formula": "Ca3PdSn3Ge2", "space_group": "P-62m", "property": "relaxed structure and formation energy", "method": {"name": "r²SCAN", "program": "dft", "known_error": "On alloys and other crystals with few anions or none in our tests, it missed measured formation enthalpies by 0.05 eV per atom and volumes by 1.5% on average. Its competing phases and elements may have used any of our builds. Put on one zero, their energies agreed within 0.13 meV per atom in nine of ten, but about one magnetic run in fifty ended in another state."}, "notes": ["A learned potential took the relaxation's first steps, and DFT finished it. No distortion of lower symmetry was looked for, except any that an order of spins or orbitals brings, so the crystal may be unstable against one.", "The values with spin–orbit coupling rest on a further run, with no atom moved. All the others leave it out.", "The hull is built from a list of measured and predicted phases of these elements, in the same method. Most of those were relaxed by a learned potential and then loosely by DFT, which in a few left the potential's cell as it was.", "In our tests the cohesive energies of 22 transition metals missed by 0.4 eV per atom on average, and a compound carries its elements' errors in proportion.", "The states at the Fermi level are averaged over about 0.1 eV.", "Our list of phases has no other structure of this formula, so none was compared.", "r²SCAN puts grey tin, the reference for Sn, about 0.1 eV per atom too far below white tin, the metal (against the real difference in Mehl et al., arXiv:2010.07168). So a metal's formation energy can be about 0.1 eV too high for each Sn atom, as our fit to measured intermetallics also finds, with a wide scatter. That changes its energy above the hull only where elemental Sn is a competing phase."], "values": {"formation_energy_eV_per_atom": -0.648, "energy_above_hull_meV_per_atom": 24, "cohesive_energy_eV_per_atom": 3.75, "band_gap_eV": 0.0, "states_at_fermi_level_per_eV_per_atom": 0.35, "unenhanced_sommerfeld_coefficient_mJ_per_K2_per_mol_of_atoms": 0.82, "density_g_per_cm3": 5.67, "volume_Å3_per_atom": 23.7, "magnetic_order": "none", "formation_energy_with_spin_orbit_eV_per_atom": -0.647, "band_gap_with_spin_orbit_eV": 0.0, "states_at_fermi_level_with_spin_orbit_per_eV_per_atom": 0.35, "dimensions_of_bonding": 3, "is_polar": false, "nearest_neighbours_Å": {"Pd–Sn": 2.86, "Sn–Ge": 2.88, "Ca–Pd": 3.06}, "neighbours": {"Ca": "1 Pd at 3.06 Å, 4 Ge at 3.16 Å and 6 Sn (2 at 3.40 and 4 at 3.46 Å)", "Pd": "6 Sn at 2.86 Å and 3 Ca at 3.06 Å", "Sn": "2 Pd at 2.86 Å, 2 Ge at 2.88 Å, 2 Sn at 3.16 Å and 6 Ca (2 at 3.40 and 4 at 3.46 Å)", "Ge": "3 Sn at 2.88 Å and 6 Ca at 3.16 Å"}, "shortest_distances_of_other_pairs_Å": {"Ca–Ca": 3.91}, "lowest_mixture_of_other_formulas": [{"formula": "Ca2PdGe3", "space_group": "P6/mmm", "share_of_atoms": 0.444, "formation_energy_eV_per_atom": -0.746}, {"formula": "CaSn2", "space_group": "R-3m", "share_of_atoms": 0.333, "formation_energy_eV_per_atom": -0.548, "structure_is_by_analogy": true}, {"formula": "CaPdSn2", "space_group": "Cmcm", "share_of_atoms": 0.148, "formation_energy_eV_per_atom": -0.685, "structure_is_from": "the Materials Project"}, {"formula": "CaSn", "space_group": "Cmcm", "share_of_atoms": 0.074, "formation_energy_eV_per_atom": -0.75, "structure_is_from": "the Materials Project"}], "energy_above_that_mixture_meV_per_atom": 24}, "structure": {"cell": {"a": 7.47, "c": 4.414}, "sites": [["Ca", "3f", 0.4097, 0, 0], ["Pd", "1a", 0, 0, 0], ["Sn", "3g", 0.7559, 0, 0.5], ["Ge", "2d", "1/3", "2/3", 0.5]], "relaxed_in": "r²SCAN", "before_relaxation": {"source": "a calculated one from the Alexandria database", "space_group": "P-62m", "cell": {"a": 7.551, "c": 4.425}, "sites": [["Ca", "3f", 0.41, 0, 0], ["Pd", "1a", 0, 0, 0], ["Sn", "3g", 0.7547, 0, 0.5], ["Ge", "2d", "1/3", "2/3", 0.5]]}}, "notes_on_the_results": {"notes": ["The formation energy is relative to fcc Ca, fcc Pd (ferromagnetic in r²SCAN, unlike the real metal; the moments lower that metal by about 10 meV per Pd atom), grey Sn and diamond Ge.", "No moments survive from a start with parallel spins."]}, "run_times": {"relaxation_and_ground_state": ["The learned potential PET-MAD, first guess at the structure, which DFT may not use (9 atoms): 11 s on 4 vCPUs (AMD EPYC).", "r²SCAN single point, 4 runs (9 atoms): from 12 s (200 k-points, light settings) to 23 s (539 k-points) on 4 vCPUs (AMD EPYC), summing to 70 s.", "r²SCAN relaxation (9 atoms, 225 k-points, 5 steps): 24 s on 4 vCPUs (AMD EPYC).", "r²SCAN single point with band energies (9 atoms, 243 k-points, bands at 116 k-points): 12 s on 16 vCPUs (AMD EPYC).", "r²SCAN single point with density of states (9 atoms, 112 k-points, 896-point k-mesh for the density of states): 28 s on 4 vCPUs (AMD EPYC).", "r²SCAN+SOC single point with density of states (9 atoms, 112 k-points, 896-point k-mesh for the density of states): 31 s on 16 vCPUs (AMD EPYC).", "Together these used 20 vCPU-minutes."]}}